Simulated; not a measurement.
{"material": "amorphous SiO₂/largely crystalline HfO₂ with an oxide layer of 75% Sr and 25% La", "family": "dipole layers between amorphous silica and largely crystalline hafnia", "design": {"dopant": "La", "codopant": "Sr", "share": 75}, "added_cations_1e14_per_cm2": {"La": 1.81, "Sr": 5.44}, "method": "Learned potentials made this structure. NEP89 quenched the two films, and PET-MAD relaxed them, and then, with every mass set to 25 u, melted the middle of the stack at 5000 K, held it at 3200 K for 4.5 ps, cooled it to 1400 K in 9 ps and then to 100 K, and relaxed it. r²SCAN at 500 eV (PAW, Γ point, dipole correction) then relaxed it for up to 12 steps, towards 0.12 eV/Å. Atoms tagged 0 stayed where the potentials put them, and those tagged 2 moved as one body. The undoped stacks' and crystalline oxides' values were calculated beforehand in the DFT code, with the same PAW files. A threshold shift is the vacuum step of a blank, which is the same stack with a layer of HfO₂, less this stack's.", "check_against_measurements": "This method missed its check: for six elements, differences between mean shifts were 0.32 V off, where 0.25 was allowed and predicting no change gives 0.44. That supports a large change's direction, and not its size. The other quantities are unchecked. Measured with Sr alone, in other stacks: the most negative of five caps of unknown dose (Kirsch et al., Applied Physics Letters, 2008), whose shifts were 0.25 to 0.6 V in size (Sivasubramani et al., VLSI Symposium 2007).", "limits": "There is no silicon channel, gate metal or fixed charge, and the layer was put at the interface by hand. The potentials have no explicit long-range electrostatics. PET-MAD's energies favour large dipoles more than r²SCAN's do, so it probably exaggerates differences between layers. The slab's free faces can set its gap. The melt's height is fixed by an assumed volume for each oxide, which the added thickness mostly repeats.", "note": "This is one small glass. Its step scatters from glass to glass by 0.6 to 1.2 V, depending on the layer, so only the mean of many is a prediction. A state's shares are as the DFT code divides it among the atoms, and another division would give other shares.", "zero_of_the_shifts": "The blank only adds HfO₂ to HfO₂, which should shift nothing, yet its vacuum step lies 0.26 ± 0.05 V from that of the stack with no layer, for an unknown cause. So the zero of these shifts is unsure by about that much, and those from the blank were mostly more negative than the measured ones.", "threshold_shift_of_all_cells_V": {"mean": -1.017, "standard_error": 0.077, "cells": 128, "mean_from_the_stack_with_no_layer": -0.752}, "r2SCAN": {"vacuum_step_hafnia_less_silica_eV": 0.396, "slab_gap_eV": 3.482, "highest_filled_state_shares": {"O": 0.95, "Si": 0.0, "Hf": 0.04, "Sr": 0.0, "La": 0.0}, "lowest_empty_state_shares": {"O": 0.63, "Si": 0.19, "Hf": 0.02, "Sr": 0.05, "La": 0.1}, "threshold_shift_V": -1.956, "largest_force_left_eV_per_angstrom": 0.526, "dopants": {"La": {"effective_coordination_number": 4.06, "oxygen_bond_angstrom": 2.342, "share_of_its_oxygens_on_Si": 0.67, "share_of_its_oxygens_on_Hf": 0.33}, "Sr": {"effective_coordination_number": 5.35, "oxygen_bond_angstrom": 2.533, "share_of_its_oxygens_on_Si": 0.54, "share_of_its_oxygens_on_Hf": 0.46}}, "Si_O_Si_bridges": 42, "oxygens_on_one_Si": 12, "O_O_bonds": 0}, "structure_from_the_learned_potentials": {"cell_angstrom": [10.5, 10.5, 29.0], "elements": "O O Si O O O O Si Si O O Si O O O Si O O Si Si Si O O Si O O O Si O O Si Si O O O O O Si Si O O O Si Si O O Si O O Si O O O O O O O O O Si O Si Si O O O O Si Si O O Si O Hf O Hf O Hf Hf O O Hf Hf O O O O Hf O O O O O O O Hf O Hf O Hf O Hf O O Hf O O Hf O O O Hf O Hf O O O O O Hf O O O Hf O O O O Hf Hf O Hf Hf Hf O O O Hf O O O O O Hf Sr Sr O O Sr O O O La O O La O Sr Sr O Sr", "tags": "01110100010100111001001000001100110001001010111011101010000110101111011111221112112122221122211211111212211122222222111112111212122112122221122211111111111111111", "positions_angstrom": [[2.293, 9.936, 7.069], [7.775, 0.438, 9.932], [6.524, 7.376, 12.348], [2.482, 5.128, 10.823], [10.026, 10.475, 7.274], [0.89, 9.18, 12.063], [7.614, 9.796, 5.965], [3.198, 8.731, 6.475], [0.568, 2.601, 8.542], [7.142, 4.167, 15.121], [9.346, 1.275, 5.177], [3.864, 1.41, 11.074], [1.461, 1.271, 8.55], [9.196, 4.045, 5.309], [7.855, 4.549, 12.637], [7.13, 6.26, 9.465], [2.737, 8.818, 16.227], [6.15, 9.936, 8.121], [1.002, 10.329, 7.969], [8.532, 4.177, 11.23], [3.392, 6.002, 7.351], [3.493, 7.612, 7.628], [10.123, 4.568, 11.173], [0.441, 7.893, 5.674], [5.853, 1.203, 6.159], [0.282, 7.858, 7.316], [1.754, 5.787, 7.417], [6.083, 5.442, 6.616], [7.698, 4.777, 9.975], [5.06, 0.507, 10.406], [0.398, 6.431, 8.126], [9.341, 2.633, 6.098], [6.269, 6.774, 10.817], [3.752, 2.86, 10.296], [2.081, 8.043, 5.402], [0.166, 2.857, 7.0], [4.703, 9.292, 5.993], [2.992, 4.115, 9.604], [6.062, 10.117, 6.504], [10.09, 9.16, 5.093], [5.414, 8.466, 12.758], [6.029, 2.026, 8.62], [0.865, 5.657, 11.111], [9.2, 10.286, 5.869], [0.908, 9.541, 9.429], [1.496, 3.74, 9.116], [4.668, 2.219, 14.073], [9.614, 5.577, 7.531], [10.162, 0.617, 11.039], [6.61, 4.562, 13.682], [9.653, 2.404, 9.266], [6.267, 6.156, 8.059], [6.163, 6.131, 13.433], [4.55, 5.86, 6.15], [4.144, 1.54, 12.645], [10.116, 6.56, 5.163], [7.469, 5.895, 5.843], [5.995, 3.833, 6.62], [8.076, 2.392, 7.078], [6.232, 0.57, 9.296], [8.041, 7.934, 12.558], [9.087, 5.544, 5.954], [8.972, 1.488, 10.385], [3.85, 4.76, 8.321], [1.102, 9.902, 18.266], [2.442, 0.639, 10.975], [8.276, 7.275, 9.144], [1.104, 10.261, 10.933], [6.465, 2.39, 7.102], [8.326, 2.554, 11.373], [0.521, 6.549, 9.736], [3.236, 7.234, 16.148], [6.383, 4.733, 20.286], [8.19, 0.872, 19.802], [4.64, 0.571, 21.897], [8.132, 1.833, 23.476], [3.746, 6.985, 17.676], [1.146, 6.025, 19.817], [6.446, 3.362, 18.696], [6.378, 2.984, 23.905], [9.991, 3.976, 16.365], [6.561, 8.851, 18.385], [9.878, 4.418, 22.374], [8.129, 2.232, 18.085], [4.64, 5.821, 21.892], [9.885, 0.542, 23.85], [1.129, 0.576, 21.893], [4.634, 7.08, 23.473], [9.544, 6.934, 15.632], [8.057, 4.784, 18.251], [9.888, 8.234, 23.903], [8.136, 8.549, 22.09], [4.637, 8.548, 22.085], [6.472, 9.963, 20.168], [9.838, 4.684, 20.176], [4.633, 1.833, 23.476], [0.87, 7.324, 18.008], [4.512, 5.915, 19.673], [6.425, 8.678, 16.381], [0.349, 5.774, 16.494], [5.103, 1.966, 18.076], [1.13, 1.833, 23.475], [3.433, 2.218, 15.112], [1.129, 3.3, 22.084], [1.132, 7.084, 23.47], [2.839, 9.928, 20.227], [2.94, 1.878, 19.693], [9.894, 3.401, 18.423], [6.389, 0.542, 23.848], [4.632, 3.295, 22.081], [2.882, 5.791, 23.836], [9.885, 9.67, 22.377], [8.128, 5.826, 21.893], [2.881, 4.414, 22.371], [8.13, 3.299, 22.086], [1.124, 5.824, 21.89], [1.011, 4.791, 18.222], [5.012, 4.711, 18.13], [2.117, 6.132, 15.607], [9.874, 8.659, 18.7], [2.87, 4.741, 20.205], [2.882, 8.231, 23.902], [6.468, 1.996, 20.187], [4.671, 0.816, 19.715], [8.244, 7.49, 18.229], [6.383, 5.791, 23.849], [2.822, 7.263, 19.957], [6.382, 8.232, 23.907], [2.793, 8.706, 18.548], [6.388, 9.666, 22.379], [8.14, 0.575, 21.895], [1.188, 0.916, 19.727], [8.099, 6.082, 19.785], [6.381, 4.418, 22.376], [9.882, 9.942, 20.263], [9.88, 2.985, 23.903], [2.882, 0.542, 23.844], [8.134, 7.081, 23.477], [2.881, 2.982, 23.901], [0.869, 2.031, 17.931], [9.907, 1.988, 19.999], [1.135, 8.55, 22.079], [9.879, 5.792, 23.846], [2.886, 9.666, 22.376], [9.203, 8.666, 10.506], [7.18, 6.264, 16.287], [8.283, 10.02, 18.25], [4.376, 7.164, 15.041], [3.077, 3.301, 17.682], [5.911, 1.302, 14.59], [5.174, 3.738, 13.477], [9.896, 7.226, 20.121], [9.996, 8.477, 13.939], [4.595, 9.689, 18.341], [9.931, 10.42, 14.951], [5.106, 9.468, 14.819], [1.019, 6.412, 12.489], [1.434, 0.591, 16.011], [8.193, 1.906, 15.555], [6.152, 7.186, 19.503], [3.444, 5.993, 13.154]]}, "structure_after_r2SCAN": {"cell_angstrom": [10.5, 10.5, 29.0], "elements": "O O Si O O O O Si Si O O Si O O O Si O O Si Si Si O O Si O O O Si O O Si Si O O O O O Si Si O O O Si Si O O Si O O Si O O O O O O O O O Si O Si Si O O O O Si Si O O Si O Hf O Hf O Hf Hf O O Hf Hf O O O O Hf O O O O O O O Hf O Hf O Hf O Hf O O Hf O O Hf O O O Hf O Hf O O O O O Hf O O O Hf O O O O Hf Hf O Hf Hf Hf O O O Hf O O O O O Hf Sr Sr O O Sr O O O La O O La O Sr Sr O Sr", "tags": "01110100010100111001001000001100110001001010111011101010000110101111011111221112112122221122211211111212211122222222111112111212122112122221122211111111111111111", "positions_angstrom": [[2.293, 9.936, 7.069], [7.724, 0.511, 9.968], [6.328, 7.918, 11.99], [2.51, 5.168, 10.789], [10.026, 10.475, 7.274], [0.916, 9.34, 12.15], [7.614, 9.796, 5.965], [3.198, 8.731, 6.475], [0.568, 2.601, 8.542], [6.871, 4.962, 15.054], [9.346, 1.275, 5.177], [3.859, 1.507, 11.043], [1.461, 1.271, 8.55], [9.196, 4.045, 5.309], [7.986, 4.72, 12.731], [7.224, 6.47, 9.337], [3.149, 9.75, 15.689], [6.15, 9.936, 8.121], [1.002, 10.329, 7.969], [8.569, 4.319, 11.28], [3.392, 6.002, 7.351], [3.493, 7.612, 7.628], [10.184, 4.583, 11.19], [0.441, 7.893, 5.674], [5.853, 1.203, 6.159], [0.282, 7.858, 7.316], [1.754, 5.787, 7.417], [6.083, 5.442, 6.616], [7.762, 5.07, 10.096], [4.999, 0.534, 10.379], [0.398, 6.431, 8.126], [9.341, 2.633, 6.098], [6.332, 7.261, 10.489], [3.772, 2.888, 10.194], [2.081, 8.043, 5.402], [0.166, 2.857, 7.0], [4.703, 9.292, 5.993], [2.981, 4.144, 9.59], [6.062, 10.117, 6.504], [10.09, 9.16, 5.093], [5.004, 8.762, 12.276], [6.029, 2.026, 8.62], [0.92, 5.673, 11.107], [9.2, 10.286, 5.869], [0.913, 9.606, 9.479], [1.485, 3.75, 9.112], [4.734, 2.852, 13.818], [9.614, 5.577, 7.531], [10.074, 0.645, 11.111], [6.588, 5.101, 13.502], [9.663, 2.385, 9.271], [6.267, 6.156, 8.059], [6.221, 6.605, 12.99], [4.55, 5.86, 6.15], [4.217, 1.804, 12.584], [10.116, 6.56, 5.163], [7.469, 5.895, 5.843], [5.995, 3.833, 6.62], [8.076, 2.392, 7.078], [6.21, 0.574, 9.303], [7.687, 8.743, 12.346], [9.087, 5.544, 5.954], [8.913, 1.549, 10.41], [3.85, 4.76, 8.321], [1.36, 11.066, 17.751], [2.401, 0.792, 11.038], [8.416, 7.396, 8.909], [1.083, 10.379, 10.975], [6.465, 2.39, 7.102], [8.307, 2.698, 11.345], [0.53, 6.546, 9.719], [3.546, 8.141, 15.81], [6.6, 5.94, 19.794], [8.414, 2.061, 19.321], [4.865, 1.794, 21.4], [8.357, 3.056, 22.979], [3.907, 8.026, 17.378], [1.376, 7.232, 19.329], [6.66, 4.544, 18.219], [6.603, 4.207, 23.408], [10.147, 5.165, 15.899], [6.81, 10.029, 17.865], [10.103, 5.642, 21.877], [8.354, 3.419, 17.668], [4.864, 7.044, 21.395], [10.11, 1.765, 23.353], [1.353, 1.799, 21.396], [4.859, 8.303, 22.976], [9.684, 8.092, 15.219], [8.276, 5.966, 17.787], [10.112, 9.457, 23.406], [8.36, 9.772, 21.593], [4.862, 9.771, 21.588], [6.715, 11.149, 19.645], [10.059, 5.896, 19.687], [4.858, 3.056, 22.979], [1.092, 8.504, 17.496], [4.733, 7.101, 19.201], [6.762, 9.771, 15.825], [0.539, 6.906, 16.002], [5.341, 3.124, 17.583], [1.354, 3.057, 22.978], [3.494, 3.102, 14.79], [1.354, 4.523, 21.586], [1.356, 8.307, 22.973], [3.085, 11.142, 19.715], [3.166, 3.073, 19.191], [10.114, 4.594, 17.967], [6.613, 1.766, 23.351], [4.857, 4.518, 21.584], [3.106, 7.014, 23.338], [10.11, 10.894, 21.88], [8.352, 7.049, 21.396], [3.105, 5.637, 21.874], [8.354, 4.522, 21.588], [1.348, 7.047, 21.393], [1.211, 5.975, 17.73], [5.254, 5.889, 17.642], [2.397, 7.109, 15.218], [10.104, 9.834, 18.208], [3.087, 5.949, 19.694], [3.107, 9.454, 23.404], [6.672, 3.186, 19.715], [4.901, 1.988, 19.211], [8.468, 8.68, 17.75], [6.608, 7.014, 23.352], [3.003, 8.505, 19.552], [6.607, 9.456, 23.41], [3.033, 9.868, 18.088], [6.612, 10.889, 21.882], [8.365, 1.799, 21.398], [1.415, 2.105, 19.228], [8.321, 7.282, 19.3], [6.606, 5.641, 21.879], [10.112, 11.147, 19.747], [10.104, 4.208, 23.406], [3.107, 1.765, 23.346], [8.358, 8.304, 22.98], [3.106, 4.206, 23.404], [1.081, 3.212, 17.443], [10.141, 3.188, 19.527], [1.359, 9.774, 21.582], [10.103, 7.015, 23.348], [3.11, 10.89, 21.879], [9.441, 8.394, 10.587], [7.213, 7.247, 15.884], [8.511, 11.227, 17.714], [4.817, 7.84, 14.88], [3.299, 4.482, 17.205], [5.99, 2.005, 14.387], [5.25, 4.241, 13.065], [10.126, 8.436, 19.63], [9.502, 9.817, 13.779], [4.838, 10.823, 17.818], [9.958, 11.715, 14.654], [5.207, 10.186, 14.304], [1.033, 6.574, 12.374], [1.592, 1.76, 15.562], [8.201, 2.804, 15.327], [6.368, 8.38, 18.975], [3.441, 6.804, 12.944]]}, "run_times": ["melt and quench of 2 cells with the learned potential PET-MAD, 64 runs (161 atoms): 2,054 to 5,359 s each on 4 vCPUs (AMD EPYC, Intel Xeon).", "r²SCAN relaxation, 128 runs (161 atoms): 134 to 1,491 s each on 16 vCPUs (AMD EPYC, Intel Xeon).", "HSE06 single point, 4 runs (161 atoms): 350 to 534 s each on 16 vCPUs (AMD EPYC)."]}